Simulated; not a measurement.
{"formula": "La2PdO5", "space_group": "I4/m", "property": "magnetic moments under pressure", "method": {"name": "r²SCAN, from cells of slightly less and more volume with the shape and atoms relaxed, at 0 K", "program": "dft", "known_error": "In our tests of r²SCAN on three strongly magnetic metals, the net moment's fall with pressure was within 12% of the measured one in two of them, but three times too small in YFe₂, and in 29 crystals whose d ln m/d ln V was 1 or more, another meta-GGA found no magnetic order in half, and typically differed by a factor of two in the rest."}, "notes": ["The remaining notes are on the crystal's structure and ground state.", "Without a U, r²SCAN can turn an insulating oxide or halide with moments into a metal.", "r²SCAN can give a metal moments that are too large, or that the real one lacks, and can choose the wrong order."], "caution": "The crystal's structure or ground state is in some doubt; see the notes after the results.", "values": {"log_moment_slope_with_log_volume": 0.08, "hydrostatic_bulk_modulus_GPa": 125}, "structure": {"cell": {"a": 9.039, "c": 5.902}, "sites": [["La", "8h", 0.1088, 0.3198, 0], ["Pd", "4e", 0, 0, 0.2531], ["O", "4d", 0, 0.5, 0.25], ["O", "16i", 0.0946, 0.808, 0.2372]], "relaxed_in": "r²SCAN", "starting_structure": "a calculated one from the Open Quantum Materials Database"}, "ground_state": {"method": "r²SCAN", "program": "dft", "energy_above_hull_meV_per_atom": 87, "magnetic_order": "ferromagnetic"}, "notes_on_the_results": {"notes": ["With 2% less and more volume (steps of 0.02 in ln V), and the shape and atoms relaxed, in the same magnetic order, the pressure changes by +2.62 and −2.38 GPa, which is a bulk modulus of 125 GPa. Each 1% of volume changes a by 0.24% and c by 0.52%.", "The integral of the spin density's size, which is 0.27 μB per atom, changes by −0.15% when squeezed and by +0.18% when stretched, so d ln m/d ln V is 0.08. The net moment doesn't change.", "The remaining notes are on the crystal's structure and ground state.", "The Pd ions lie on a symmetry axis and, by a rough count from the net moment, may have their d level partly filled. Uniform strains that split it led to no clearly lower state, but no run started from a Jahn–Teller distortion that alternates from ion to ion. So r²SCAN could have missed a gap that needs such a distortion, or an order of the orbitals or charges."]}, "run_times": {"this_property": ["r²SCAN relaxation in a fixed cell, 7 runs (16 atoms, 360 k-points, spin-polarised): from 23 s (2 steps) to 38 s (4 steps) on 16 vCPUs (AMD EPYC), summing to 3.5 min."]}}